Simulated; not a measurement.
{"formula": "Li4Ho3SbSe8", "space_group": "R-3m", "property": "band gap", "method": {"name": "HSE06, without phonons or spin–orbit coupling, but for the values that name the coupling", "program": "our DFT code", "known_error": "In our tests on six semiconductors with 4f electrons in the core, HSE06's gap was narrower than the measured one, mostly an edge of absorption, by 0.35 eV on average and by up to 0.6."}, "notes": ["Whether the gap is direct is left open, since the calculated cell is nearly 4 copies of a smaller one, whose bands it folds together.", "Real 4f levels can lie within the gap, and absorb light below it.", "The remaining notes are on the crystal's structure and ground state.", "Ho is calculated as trivalent, with its 4f electrons held in the core, so their moment and levels are left out. Its PAW file is pslibrary's, regenerated with an added f projector that was set by agreement with VASP.", "The ground state's values with spin–orbit coupling are our DFT code's without it, plus the changes that VASP finds in r²SCAN, since our DFT code can't add it with our PAW files that hold 4f electrons in the core."], "structure": {"cell": {"a": 8.094, "c": 19.446}, "sites": [["Li", "3a", 0, 0, 0], ["Li", "9e", 0.5, 0, 0], ["Ho", "9d", 0.5, 0, 0.5], ["Sb", "3b", 0, 0, 0.5], ["Se", "6c", 0, 0, 0.2499], ["Se", "18h", 0.166, 0.834, 0.0828]], "relaxed_in": "r²SCAN", "starting_structure": "a calculated one from the Alexandria database"}, "values": {"band_gap_eV": 2.14, "gap_type": null, "least_direct_gap_eV": null, "band_gap_with_spin_orbit_eV": 2.12}, "ground_state": {"method": "r²SCAN", "program": "our DFT code", "energy_above_hull_meV_per_atom": 7, "band_gap_eV": 1.87, "band_gap_with_spin_orbit_eV": 1.85, "magnetic_order_without_4f_moments": "none"}, "notes_on_the_results": {"notes": ["The gap with spin–orbit coupling is HSE06's, less the 0.02 eV that the coupling takes from the gap in VASP's r²SCAN on this structure. That is only an estimate. The coupling can't be added in our DFT code, since our PAW files with 4f electrons in the core are only scalar-relativistic."]}, "run_times": {"this_property": ["Our DFT code, HSE06 single point with band energies (16 atoms, 3×3×3 k-mesh, bands at 4 k-points): 2.0 min on 16 vCPUs (Intel Xeon)."]}}